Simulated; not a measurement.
{"formula": "Y3Ru2Al9", "space_group": "Immm", "property": "Mössbauer parameters", "of": {"nucleus": "99Ru"}, "method": {"name": "r²SCAN", "program": "dft", "known_error": "In our tests its isomer shifts missed 11 measured ones by 0.06 mm/s on average, of a range of 1.9."}, "notes": ["The parameters are for atoms at rest. Velocities are for the γ ray of 89.4 keV. The coupling is eQVzz, for the excited level's tabulated quadrupole moment Q of +231 mb (Stone, IAEA, INDC(NDS)-0833, 2021).", "The isomer shift is against Ru metal, from the density at the nucleus by a straight line that is fitted to the measured shifts of 11 sites. Four of those are complex ions, which we calculated in salts of our own choice. We haven't compared this nucleus's calculated couplings with measured ones."], "structure": {"cell": {"a": 4.309, "b": 9.543, "c": 12.427}, "sites": [["Y", "2a", 0, 0, 0], ["Y", "4i", 0, 0, 0.2978], ["Ru", "4h", 0, 0.1733, 0.5], ["Al", "2d", 0.5, 0, 0.5], ["Al", "8l", 0, 0.2837, 0.1254], ["Al", "8l", 0, 0.3599, 0.3504]], "relaxed_in": "r²SCAN", "starting_structure": "a calculated one from the Alexandria database"}, "values": {"sites": {"Ru": {"isomer_shift_mm_per_s": -0.38, "quadrupole_coupling_mm_per_s": -0.38, "Vzz_1e21_V_per_m2": -4.84, "asymmetry": 0.75, "Vzz_axis": "along c"}}}, "ground_state": {"method": "r²SCAN", "program": "dft", "energy_above_hull_meV_per_atom": 62, "magnetic_order": "none"}, "notes_on_the_results": {"notes": ["By Löwdin's projections, Ru's d orbitals hold 7.57 electrons, and dxy + dx²−y² − (dxz + dyz)/2 − dz² is −0.04, with z along the axis of Vzz. These counts move charge from anions to cations, so they compare only between sites with like neighbours, and to about 0.03 electron. A positive imbalance makes Vzz more positive, but uneven p orbitals, which aren't counted, often outweigh it."]}, "run_times": {"this_property": ["r²SCAN single point with electric field gradients, 2 runs (14 atoms): 8 s (400 k-points) and 11 s (675 k-points) on 16 vCPUs (AMD EPYC).", "r²SCAN single point (14 atoms, 400 k-points): 12 s on 16 vCPUs (AMD EPYC).", "Together these used 8.3 vCPU-minutes."]}}